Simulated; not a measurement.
{"formula": "CrNi12Zn3", "space_group": "P4/mmm", "property": "plasma frequency and Fermi velocity", "method": {"name": "r²SCAN", "program": "The DFT code and BoltzTraP2 26.3.1", "known_error": "In our tests on 28 metals, its plasma frequencies missed the measured ones by 13% in the median and were mostly too high, most of all in the magnets Fe and FeSn, at 1.7 and 2.6 times the measured."}, "notes": ["BoltzTraP2 interpolated the bands from 784 irreducible k-points. The sums over the Fermi surface are at 300 K, without spin–orbit coupling. The plasma frequency is Drude's, unscreened. All electrons are taken to have one mean free path λ, which isn't calculated. Correlations that make electrons heavier are left out.", "These are the figures of the magnetic order that is given, and can change much with that order.", "The remaining notes are on the crystal's structure and ground state.", "r²SCAN puts the magnetic metals Cr, Fe and Co too low in energy beside many of their compounds, so one that has been made can seem unstable, most of all where that element is among its competing phases.", "r²SCAN can give a metal moments that are too large, or that the real one lacks, and can choose the wrong order."], "values": {"plasma_frequency_eV": 3.54, "rms_fermi_velocity_1e5_m_per_s": 2.6, "resistivity_times_mean_free_path_1e-16_ohm_m2": 13.2, "lowest_plasma_frequency_eV": 2.6, "highest_plasma_frequency_eV": 3.92, "resistivity_times_mean_free_path_along_best_axis_1e-16_ohm_m2": 11.0, "resistivity_times_mean_free_path_along_worst_axis_1e-16_ohm_m2": 22.2, "spin_polarisation_of_current_percent": 22}, "structure": {"cell": {"a": 3.524, "c": 14.147}, "sites": [["Cr", "1a", 0, 0, 0], ["Ni", "1c", 0.5, 0.5, 0], ["Ni", "1d", 0.5, 0.5, 0.5], ["Ni", "2h", 0.5, 0.5, 0.2491], ["Ni", "4i", 0, 0.5, 0.1234], ["Ni", "4i", 0, 0.5, 0.3744], ["Zn", "1b", 0, 0, 0.5], ["Zn", "2g", 0, 0, 0.2503]], "relaxed_in": "r²SCAN", "starting_structure": "a calculated one from the Alexandria database"}, "ground_state": {"method": "r²SCAN", "program": "dft", "energy_above_hull_meV_per_atom": 11, "magnetic_order": "ferrimagnetic"}, "notes_on_the_results": {"notes": ["The plasma frequency is 3.92 eV in the ab plane and 2.60 along c, with a root mean square of 3.54.", "The resistivity times λ is 11.0 × 10⁻¹⁶ Ω m² in the ab plane and 22.2 along c, with a harmonic mean of 13.2.", "The mean plasma frequency is 2.76 eV for the majority spin and 2.20 eV for the minority spin, which add in squares. In these sums the two spins have 0.11 and 0.67 states per eV and atom, with root-mean-square velocities of 5.41 and 1.75 × 10⁵ m/s. With one relaxation time, the current's spin polarisation is 22%, in favour of the majority spin."]}, "run_times": {"this_property": ["r²SCAN single point with band energies, 12 runs (16 atoms, 1,176 k-points, spin-polarised): from 45 s (bands at 57 k-points) to 2.2 min (bands at 160 k-points) on 16 vCPUs, summing to 13 min.", "BoltzTraP2, band interpolation and Boltzmann transport, 4 runs (16 atoms, 34 bands): from 10 s (308 irreducible k-points) to 17 s (784 irreducible k-points) on 4 vCPUs (Intel Xeon), summing to 49 s.", "Together these used 3.6 vCPU-hours."]}}